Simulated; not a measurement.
{"formula": "K2LiCrH6", "space_group": "P-3m1", "property": "orbital make-up of the electronic states", "method": {"name": "r²SCAN, with Löwdin's projections of the states", "program": "our DFT code", "known_error": "In our tests on 61 crystals, our DFT code and VASP agreed within 0.05 eV on a centre and 1 point on a share nine times in ten, but another choice of orbitals often changes a share by 10 to 60% of itself, and typically moves a centre by 0.1 eV, or by 0.3 for an early metal's d and 0.7 for a metal's p."}, "notes": ["Our DFT code projects the states on free atoms' orbitals, made orthogonal by Löwdin's method, and our own script averages over energy, so counts and shares are approximate.", "A shell's centre is the mean energy of the middle 80% of its filled states, over all its element's atoms, and its marks are the means around their 10% and 90% points. Its count includes its share of the bonds, so a formally empty shell has one too.", "Energies are from the valence-band top, and states are counted down to −12 eV, or −17 for K 3p and Cr 3d. A shell may have gaps between its marks, so its centre is a mean and needn't be a level. Weight in a distant band can pull a mark far out, and the centre too.", "The shares of the highest filled and the lowest empty state are means over any states that are degenerate with them. Those within 0.3 eV can differ, since a flatter band nearby can outweigh that state.", "The rest of the states lies in shells that aren't named, such as most elements' outer s, or in no orbital, as between the atoms. Most metals' empty p shells aren't projected on, so their neighbours' counts and shares take in part of that weight.", "The remaining notes are on the crystal's structure and ground state.", "r²SCAN can choose the wrong magnetic order, or give one to a crystal that really has none."], "caution": "The crystal's structure or ground state is in some doubt; see the notes after the results.", "structure": {"cell": {"a": 5.71, "c": 4.943}, "sites": [["K", "2d", "1/3", "2/3", 0.2673], ["Li", "1a", 0, 0, 0], ["Cr", "1b", 0, 0, 0.5], ["H", "6i", 0.1392, 0.8608, 0.7153]], "relaxed_in": "r²SCAN", "starting_structure": "a calculated one, made by putting other elements into a structure from the Materials Project or the Crystallography Open Database and relaxing it with the learned potential PET-OMat"}, "values": {"filled_shells": {"K 3p": {"electrons_per_atom": 6.0, "centre_eV": -12.76, "lower_mark_eV": -12.8, "upper_mark_eV": -12.7}, "Cr 3d": {"electrons_per_atom": 4.9, "centre_eV": -0.68, "lower_mark_eV": -2.1, "upper_mark_eV": 0.0}, "H 1s": {"electrons_per_atom": 1.4, "centre_eV": -1.64, "lower_mark_eV": -3.6, "upper_mark_eV": -0.8}}, "shares_within_0.3_eV_of_the_valence_band_top_percent": {"Cr 3d": 98, "H 1s": 1, "the rest": 1}, "shares_within_0.3_eV_of_the_conduction_band_bottom_percent": {"Cr 3d": 66, "H 1s": 11, "the rest": 24}, "shares_of_the_highest_filled_state_percent": {"Cr 3d": 98, "H 1s": 1, "the rest": 1}, "shares_of_the_lowest_empty_state_percent": {"Cr 3d": 53, "H 1s": 13, "the rest": 34}}, "ground_state": {"method": "r²SCAN", "program": "our DFT code", "energy_above_hull_meV_per_atom": 0, "magnetic_order": "antiferromagnetic"}, "notes_on_the_results": {"notes": ["The highest energy at which K 3p holds most of the states is −12.63 eV, and the next band begins 7.90 eV above that.", "The remaining notes are on the crystal's structure and ground state.", "Without a U, the gap in r²SCAN of a compound with moments on an open d shell can be several times too narrow."]}, "run_times": {"this_property": ["Our DFT code, r²SCAN single point with density of states (20 atoms, 5×5×5 k-mesh, 11×11×11 k-mesh for the density of states, spin-polarised): 2.6 min on 16 vCPUs (Intel Xeon)."]}}